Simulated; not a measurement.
{"formula": "Sc2AlMoO6", "space_group": "R3", "property": "magnetic ordering temperature, exchange couplings and magnons", "method": {"name": "r²SCAN+U (U = 2.7 eV on Mo) fit to collinear orders' energies, with a classical Monte Carlo", "program": "Our DFT code and UppASD 6.0.2", "known_error": "On oxides and fluorides with a U it was mostly too low, and came within a quarter of the measured ordering temperature for 7 of 9 in our first test but only 1 of 11 in a second, where it gave 0.1 to 2 times the measured one, and it was far too high for a ferromagnetic iodide."}, "notes": ["These values belong to the calculated collinear order, which may well not be the real one, and another order would have others.", "The couplings are from the energies of collinear orders, with the relaxed crystal held. 18 runs were made, in cells of up to 40 atoms. The k-meshes have 24 to 49 points.", "The model leaves out anisotropy, which can hold a collinear order against a small gain.", "The Curie–Weiss temperature is much rougher than an ordering temperature, and can have the wrong sign where couplings compete.", "A coupling's neighbours are the number of such pairs that an atom of its first site has, on average.", "With the same couplings, quantum spins S would have mean-field and Curie–Weiss temperatures (S + 1)/S times as large as these classical ones.", "With a U the couplings and magnons may still be too strong. Classical spins order too low, which can hide that in the temperature.", "The remaining notes are on the crystal's structure and ground state.", "In r²SCAN+U, our DFT code puts Mo₂O₃, of which our lists have no measured sample, 0.2 eV per Mo below a mixture of Mo and MoO₂, with the metal at its fitted energy. VASP, whose U acts on other orbitals, puts it 0.1 eV above. So the energy of a reaction in which trivalent Mo changes its valence is unsure by a few tenths of an eV per Mo, which can bear on the energy above the hull.", "The gap in r²SCAN+U may be too narrow, but a U on Mo or W can also open a gap in a crystal that is really a metal.", "r²SCAN+U can choose the wrong magnetic order, or give one to a crystal that really has none."], "caution": "Some of these results are doubtful; see the notes after them.", "structure": {"cell": {"a": 5.21, "c": 13.876}, "sites": [["Sc", "3a", 0, 0, 0], ["Sc", "3a", 0, 0, 0.5], ["Al", "3a", 0, 0, 0.2084], ["Mo", "3a", 0, 0, 0.7087], ["O", "9b", 0.0342, 0.3341, 0.2748], ["O", "9b", 0.0517, 0.6756, 0.782]], "relaxed_in": "r²SCAN+U (U = 2.7 eV on Mo)", "starting_structure": "a calculated one from the Alexandria database"}, "values": {"neel_temperature_K": null, "mean_field_temperature_K": null, "curie_weiss_temperature_K": -31, "model_keeps_the_order": false, "magnon_bandwidth_meV": null, "mean_spins_with_what_they_induce_μB": {"Mo": 3.0}, "chief_couplings": [{"pair": "Mo–Mo", "distance_Å": 5.21, "neighbours": 6, "spins": "67% opposed", "J_meV": -0.87}, {"pair": "Mo–Mo", "distance_Å": 5.52, "neighbours": 6, "spins": "67% opposed", "J_meV": -0.43}, {"pair": "Mo–Mo", "distance_Å": 7.59, "neighbours": 6, "spins": "parallel", "J_meV": -0.01}, {"pair": "Mo–Mo", "distance_Å": 9.02, "neighbours": 6, "spins": "67% opposed", "J_meV": -0.01}, {"pair": "Mo–Mo", "distance_Å": 9.2, "neighbours": 12, "spins": "67% opposed", "J_meV": 0.0}]}, "ground_state": {"method": "r²SCAN+U", "program": "our DFT code", "energy_above_hull_meV_per_atom": 58, "magnetic_order": "antiferromagnetic"}, "notes_on_the_results": {"notes": ["They are fitted to E = −Σ J e·e over pairs of unit vectors, so a positive J favours parallel spins. There are 6 couplings, out to 9.2 Å, which take in those of longer bonds. The fit misses the energies by 0.00 meV per spin, where those energies span 5.2 meV per spin.", "All of one atom's couplings add up to: Mo +2.54 meV. In such a sum each counts as positive where it favours this order. In the model, parallel spins lie 5.2 meV per spin above this order, with the structure held.", "Cooled in UppASD, the model ends in a spiral or canted state, 0.12 meV per spin below this order. That gain is 8.5% of the cooled state's energy. In that state the Mo–Mo pairs at 5.21 Å that are parallel in this order have a mean cosine of −0.87, and the Mo–Mo pairs at 5.21 Å that are opposed in this order have a mean cosine of −0.26.", "In a classical Monte Carlo (UppASD) the cooled state orders at 3.5 K, against 11 K in mean field. Since that state isn't the collinear order that was calculated, neither of its temperatures is given as a value. In one direction the order has next to no stiffness, so the Monte Carlo's figure depends much on the shape of the sample that was simulated, and isn't given as a value."]}, "run_times": {"this_property": ["Our DFT code, r²SCAN+U single point, 16 runs (spin-polarised): from 12 s (20 atoms, 48 k-points) to 36 s (40 atoms, 24 k-points) on 16 vCPUs (AMD EPYC), summing to 6.5 min.", "Our DFT code, r²SCAN+U single point, 2 runs (20 atoms, 49 k-points, spin-polarised): 18 to 22 s each on 4 vCPUs (AMD EPYC).", "UppASD, classical Heisenberg Monte Carlo temperature scan with the model's ground state (2 spins and 36 couplings per cell, supercells of some thousands of spins): 28 s on 16 vCPUs (Intel Xeon).", "Together these used 1.9 vCPU-hours."]}}